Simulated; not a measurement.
{"formula": "Sc2Rh3O8", "space_group": "C2/m", "property": "orbital make-up of the electronic states", "method": {"name": "r²SCAN, with Löwdin's projections of the states", "program": "our DFT code", "known_error": "In our tests on 61 crystals, our DFT code and VASP agreed within 0.05 eV on a centre and 1 point on a share nine times in ten, but another choice of orbitals often changes a share by 10 to 60% of itself, and typically moves a centre by 0.1 eV, or by 0.3 for an early metal's d and 0.7 for a metal's p."}, "notes": ["Our DFT code projects the states on free atoms' orbitals, made orthogonal by Löwdin's method, and our own script averages over energy, so counts and shares are approximate.", "A shell's centre is the mean energy of the middle 80% of its filled states, over all its element's atoms, and its marks are the means around their 10% and 90% points. Its count includes its share of the bonds, so a formally empty shell has one too.", "What a shell has below the lowest energy that is counted, as in the 2s bands of N, O and F, is left out, so its count can be short.", "Energies are from the Fermi level, and states are counted down to −12 eV. A shell may have gaps between its marks, so its centre is a mean and needn't be a level. Weight in a distant band can pull a mark far out, and the centre too.", "Densities of states are of both spins, and are converged to about 5%, except beside narrow peaks and in dips. Those at the Fermi level are averaged over about 0.1 eV, so beside a steep edge they take in its tail.", "The rest of the states lies in shells that aren't named, such as most elements' outer s, or in no orbital, as between the atoms. Most metals' empty p shells aren't projected on, so their neighbours' counts and shares take in part of that weight.", "The d shell of Sc is wide enough to take in part of the neighbours' states, so its weight in the filled states and at the Fermi level can be too high.", "The remaining notes are on the crystal's structure and ground state.", "Without a U, r²SCAN can turn an insulating oxide or halide with moments into a metal.", "r²SCAN can give a metal moments that are too large, or that the real one lacks, and can choose the wrong order."], "values": {"filled_shells": {"Sc 3d": {"electrons_per_atom": 1.1, "centre_eV": -4.28, "lower_mark_eV": -6.4, "upper_mark_eV": -0.9}, "Rh 4d": {"electrons_per_atom": 7.2, "centre_eV": -2.86, "lower_mark_eV": -6.5, "upper_mark_eV": -0.4}, "O 2p": {"electrons_per_atom": 4.9, "centre_eV": -4.39, "lower_mark_eV": -6.5, "upper_mark_eV": -1.5}}, "states_at_the_fermi_level_per_eV_per_atom": 0.31, "mean_states_per_eV_per_atom_in_ranges_from_the_fermi_level": {"−1.5 to 0 eV": 0.79, "−0.3 to 0 eV": 0.64, "0 to 0.3 eV": 0.25, "0 to 1.5 eV": 0.052}, "shares_at_the_fermi_level_percent": {"Rh 4d": 63, "O 2p": 33, "Sc 3d": 2, "the rest": 2}, "states_at_the_fermi_level_per_eV_per_atom_of_its_element": {"Sc 3d": 0.046, "Rh 4d": 0.83, "O 2p": 0.16}}, "structure": {"cell": {"a": 10.533, "b": 5.937, "c": 5.05, "beta": 109.85}, "sites": [["Sc", "4i", 0.2746, 0, 0.8426], ["Rh", "2a", 0, 0, 0], ["Rh", "4h", 0, 0.2593, 0.5], ["O", "4i", 0.1063, 0, 0.4199], ["O", "4i", 0.3892, 0, 0.5897], ["O", "8j", 0.1226, 0.2309, 0.9064]], "relaxed_in": "r²SCAN", "starting_structure": "a calculated one from the Alexandria database"}, "ground_state": {"method": "r²SCAN", "program": "our DFT code", "energy_above_hull_meV_per_atom": 73, "magnetic_order": "ferromagnetic"}, "notes_on_the_results": {"notes": ["Within 1.5 eV of the Fermi level the density of states, per eV and atom and averaged over about 0.1 eV, is highest (1.01) at −0.85 eV. It stays above half of that from −1.43 to −0.12 eV. Unaveraged, it is under 0.002, as in a gap or a very light band, from about +0.33 to +1.63 eV."]}, "run_times": {"this_property": ["Our DFT code, r²SCAN single point with density of states (13 atoms, 392 k-points, 2,366-point k-mesh for the density of states, spin-polarised): 95 s on 16 vCPUs (AMD EPYC)."]}}